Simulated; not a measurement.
{"formula": "Y4MgNi", "space_group": "F-43m", "property": "orbital make-up of the electronic states", "method": {"name": "r²SCAN, with Löwdin's projections of the states", "program": "our DFT code", "known_error": "In our tests on 61 crystals, our DFT code and VASP agreed within 0.05 eV on a centre and 1 point on a share nine times in ten, but another choice of orbitals often changes a share by 10 to 60% of itself, and typically moves a centre by 0.1 eV, or by 0.3 for an early metal's d and 0.7 for a metal's p."}, "notes": ["Our DFT code projects the states on free atoms' orbitals, made orthogonal by Löwdin's method, and our own script averages over energy, so counts and shares are approximate.", "A shell's centre is the mean energy of the middle 80% of its filled states, over all its element's atoms, and its marks are the means around their 10% and 90% points. Its count includes its share of the bonds, so a formally empty shell has one too.", "Energies are from the Fermi level, and states are counted down to −12 eV, or −17 for Y 4d. A shell may have gaps between its marks, so its centre is a mean and needn't be a level. Weight in a distant band can pull a mark far out, and the centre too.", "Densities of states are of both spins, and are converged to about 5%, except beside narrow peaks and in dips. Those at the Fermi level are averaged over about 0.1 eV, so beside a steep edge they take in its tail.", "The rest of the states lies in shells that aren't named, such as most elements' outer s, or in no orbital, as between the atoms. Most metals' empty p shells aren't projected on, so their neighbours' counts and shares take in part of that weight.", "The d shell of Y is wide enough to take in part of the neighbours' states, so its weight in the filled states and at the Fermi level can be too high."], "caution": "The crystal's structure or ground state is in some doubt; see the notes after the results.", "values": {"filled_shells": {"Y 4d": {"electrons_per_atom": 2.2, "centre_eV": -1.24, "lower_mark_eV": -2.8, "upper_mark_eV": -0.2}, "Ni 3d": {"electrons_per_atom": 8.9, "centre_eV": -2.04, "lower_mark_eV": -2.4, "upper_mark_eV": -1.5}}, "states_at_the_fermi_level_per_eV_per_atom": 1.08, "mean_states_per_eV_per_atom_in_ranges_from_the_fermi_level": {"−1.5 to 0 eV": 0.82, "−0.3 to 0 eV": 1.06, "0 to 0.3 eV": 1.02, "0 to 1.5 eV": 1.05}, "shares_at_the_fermi_level_percent": {"Y 4d": 71, "Ni 3d": 5, "the rest": 25}, "states_at_the_fermi_level_per_eV_per_atom_of_its_element": {"Y 4d": 1.14, "Ni 3d": 0.31}}, "structure": {"cell": {"a": 13.709}, "sites": [["Y", "16e", 0.0954, 0.0954, 0.0954], ["Y", "24f", 0.3142, 0, 0], ["Y", "24g", 0.5627, 0.25, 0.25], ["Mg", "16e", 0.3287, 0.3287, 0.3287], ["Ni", "16e", 0.8916, 0.8916, 0.8916]], "relaxed_in": "r²SCAN", "starting_structure": "a calculated one from the Materials Project"}, "ground_state": {"method": "r²SCAN", "program": "our DFT code", "energy_above_hull_meV_per_atom": 0, "magnetic_order": "ferromagnetic", "kind_of_order_is_decided_in_this_method": false}, "notes_on_the_results": {"notes": ["Within 1.5 eV of the Fermi level the density of states, per eV and atom and averaged over about 0.1 eV, is highest (1.41) at +0.65 eV. Within 1.5 eV of the Fermi level it is lowest (0.51) at −1.25 eV.", "The remaining notes are on the crystal's structure and ground state.", "The magnetic order is undecided, since the lowest states are too close to rank with confidence. DFT often gives a metal weak moments that the real one lacks, so this one's may not be real."]}, "run_times": {"this_property": ["Our DFT code, r²SCAN single point with density of states (24 atoms, 5×5×5 k-mesh, 9×9×9 k-mesh for the density of states, spin-polarised): 3.0 min on 16 vCPUs (AMD EPYC)."]}}